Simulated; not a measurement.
{"formula": "Na2WMoO6", "space_group": "P2_1/c", "property": "electric field gradients and quadrupole couplings", "method": {"name": "r²SCAN+U (U = 3 eV on W and 2.7 eV on Mo)", "program": "dft", "known_error": "In our tests on 74 crystals, none a known magnet or with a U, 83 quadrupole couplings lay typically 10% from the measured ones, but small ones can be far off, and in four salts with nearly degenerate d orbitals Fe's Mössbauer splittings were mostly 1.6 to 3 times too large."}, "notes": ["The gradients are for atoms at rest. Vzz is the tensor's principal value of largest size. A coupling is the size of eQVzz/h, for the isotope's tabulated quadrupole moment Q (Stone, IAEA, INDC(NDS)-0833, 2021). A site's number counts its element's sites in the structure's order.", "Spin–orbit coupling is left out, which can move the gradients at and beside W. In our tests it moved some heavy elements' by next to nothing, and Bi's in Bi₂Se₃ by over half.", "We haven't compared a gradient at W with measurement, so the known error doesn't cover it.", "The remaining notes are on the crystal's structure and ground state.", "The gap in r²SCAN+U may be too narrow, but a U on Mo or W can also open a gap in a crystal that is really a metal.", "r²SCAN+U can choose the wrong magnetic order, or give one to a crystal that really has none."], "caution": "Some of these results are doubtful; see the notes after them.", "values": {"sites": {"Na": {"Vzz_1e21_V_per_m2": 0.55, "asymmetry": 0.95, "Vzz_axis": "at 53° to its shortest bond (to O)", "isotope": "23Na", "quadrupole_coupling_size_MHz": 1.4, "highest_NQR_line_MHz": 0.795}, "W": {"Vzz_1e21_V_per_m2": -18.2, "asymmetry": 0.06}, "Mo": {"Vzz_1e21_V_per_m2": -10.5, "asymmetry": 0.01, "isotope": "95Mo", "quadrupole_coupling_size_MHz": 5.61, "highest_NQR_line_MHz": 1.68}, "O1": {"Vzz_1e21_V_per_m2": 3.8, "asymmetry": 0.18, "isotope": "17O", "quadrupole_coupling_size_MHz": 2.35, "highest_NQR_line_MHz": 0.702}, "O2": {"Vzz_1e21_V_per_m2": 4.44, "asymmetry": 0.71, "isotope": "17O", "quadrupole_coupling_size_MHz": 2.75, "highest_NQR_line_MHz": 0.762}, "O3": {"Vzz_1e21_V_per_m2": 3.57, "asymmetry": 0.33, "isotope": "17O", "quadrupole_coupling_size_MHz": 2.21, "highest_NQR_line_MHz": 0.65}}}, "structure": {"cell": {"a": 5.427, "b": 5.502, "c": 9.403, "beta": 125.31}, "sites": [["Na", "4e", 0.2557, 0.026, 0.7498], ["W", "2a", 0, 0, 0], ["Mo", "2d", 0.5, 0, 0.5], ["O", "4e", 0.1786, 0.0113, 0.2459], ["O", "4e", 0.2447, 0.7192, 0.0345], ["O", "4e", 0.3094, 0.2053, 0.0352]], "relaxed_in": "r²SCAN+U (U = 3 eV on W and 2.7 eV on Mo)", "starting_structure": "a calculated one from the Open Quantum Materials Database"}, "ground_state": {"method": "r²SCAN+U", "program": "dft", "energy_above_hull_meV_per_atom": 28, "magnetic_order": "antiferromagnetic"}, "notes_on_the_results": {"notes": ["The gradients are those of the magnetic state, whose order, uneven filling of the orbitals or slight distortion can give a site a gradient or an asymmetry that the structure's symmetry forbids. Where it makes a site's atoms differ, the largest is given. Vzz runs from −18.2 to −16.6 at W, from −10.5 to −10.2 at Mo, from +3.68 to +3.80 at O1 and from +4.28 to +4.44 at O2. An NQR line leaves out the hyperfine field of that order, which would split it.", "Where the asymmetry is near 1, Vzz's sign and axis say little.", "The remaining notes are on the crystal's structure and ground state.", "The electrons with a U may settle in several states, and this is the lowest that a search found in this cell."]}, "run_times": {"this_property": ["r²SCAN+U single point with electric field gradients (40 atoms, 90 k-points, spin-polarised): 2.4 min on 16 vCPUs (Intel Xeon)."]}}